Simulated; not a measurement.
{"formula": "HfGe2F8", "space_group": "C2/m", "property": "one free layer's structure and bands, and the energy to peel it off the crystal", "method": {"name": "r²SCAN+rVV10, with HSE06 for the gap that is marked so", "program": "dft", "known_error": "In our tests its exfoliation energies lay within the wide scatter of measurements for three crystals and 35% under the one measurement for a fourth, the gaps of 11 monolayers were on average a fifth narrower than tunnelling spectra give on a substrate (which itself narrows them), and the ionisation energies of three dichalcogenides were within 0.15 eV of the usual values on a substrate, so that with the narrow gaps their affinities came out 0.4 to 0.6 eV too large, while wide-gap BN's ionisation energy was 1.5 eV too small. Those tests were all without HSE06."}, "notes": ["Here k is in the reciprocal vectors of the layer's cell.", "The layer's other figures leave out spin–orbit coupling.", "The shortest contact between the crystal's layers is F–F.", "The layer was relaxed with about 14 Å of vacuum between its images, keeping its symmetry, and wasn't tested for distortions or unstable vibrations. Its cell is converged to about 0.3% by its stress, with any steps made between relaxations in fixed cells.", "The space group and the ground state are the bulk crystal's, as are the sizes of the errors in the later notes, though their warnings about the method hold for the layer too.", "The remaining notes are on the crystal's structure and ground state.", "The gap of a halide in r²SCAN+rVV10 is typically 25 to 35% too narrow, by our tests."], "caution": "Some of these results are doubtful; see the notes after them.", "values": {"exfoliation_energy_meV_per_Å2": 14.4, "exfoliation_energy_meV_per_atom": 44, "layer_band_gap_eV": 5.67, "layer_gap_is_direct": false, "layer_least_direct_gap_eV": 5.85, "layer_valence_top_at": "k = (0.5, −0.5)", "layer_conduction_bottom_at": "k = (0.5, 0)", "layer_band_gap_hse06_eV": 6.5, "layer_band_gap_with_spin_orbit_eV": 5.63, "layer_ionisation_energy_eV": 7.32, "layer_electron_affinity_eV": 1.65, "layer_magnetic_order": "none", "layer_thickness_between_outermost_nuclei_Å": 2.8, "layer_strain_when_freed_percent": {"least": -1.2, "greatest": -0.5}, "layer_spacing_in_the_crystal_Å": 4.94, "shortest_contact_between_layers_Å": 2.95}, "structure": {"free_layer": {"layer_group_in_its_standard_setting": "c2/m11", "cell": {"a": 5.804, "b": 5.804, "gamma": 103.27}, "columns": ["element", "x", "y", "height_Å"], "atoms": [["Hf", 0.0, 0.0, 0.0], ["Ge", 0.601, 0.399, -1.402], ["Ge", 0.399, 0.601, 1.402], ["F", 0.8328, 0.1672, -1.329], ["F", 0.297, 0.1002, -1.07], ["F", 0.8999, 0.703, -1.07], ["F", 0.3735, 0.6266, -0.42], ["F", 0.6266, 0.3735, 0.42], ["F", 0.1002, 0.297, 1.07], ["F", 0.703, 0.8999, 1.07], ["F", 0.1672, 0.8328, 1.329]], "relaxed_in": "r²SCAN+rVV10"}, "bulk_crystal": {"cell": {"a": 9.212, "b": 7.24, "c": 5.093, "beta": 104.22}, "sites": [["Hf", "2a", 0, 0, 0], ["Ge", "4i", 0.3565, 0, 0.7154], ["F", "4i", 0.1309, 0, 0.7346], ["F", "4i", 0.3843, 0, 0.0846], ["F", "8j", 0.1279, 0.1963, 0.218]], "relaxed_in": "r²SCAN+rVV10", "starting_structure": "a calculated one from the Alexandria database"}}, "ground_state": {"method": "r²SCAN+rVV10", "program": "dft", "energy_above_hull_meV_per_atom": 76, "magnetic_order": "none"}, "notes_on_the_results": {"notes": ["Where the edges lie is less sure than the gap, since other valleys may come close.", "In HSE06, by the DFT code, at the same positions and without spin–orbit coupling, the layer's gap is 6.50 eV, indirect by 0.28 eV. The crystal's gap in HSE06 is 6.09 eV.", "In the DFT code's r²SCAN+rVV10, the layer's gap is 5.63 eV with spin–orbit coupling and 5.67 eV without."]}, "run_times": {"this_property": ["r²SCAN+rVV10 single point, 6 runs (11 atoms): from 7 s (15 k-points) to 12 s (96 k-points) on 4 vCPUs (AMD EPYC), summing to 58 s.", "r²SCAN+rVV10 relaxation in a fixed cell, 4 runs (11 atoms, 16 k-points, cell with vacuum): from 7 s (4 steps) to 10 s (5 steps) on 16 vCPUs (AMD EPYC), summing to 36 s.", "r²SCAN+rVV10 single point with band energies, 4 runs (11 atoms, 16 k-points, cell with vacuum): from 7 s (bands at 32 k-points) to 11 s (bands at 49 k-points) on 16 vCPUs (AMD EPYC), summing to 36 s.", "HSE06 single point with band energies, 2 runs (11 atoms): 19 s (36 k-points, bands at 8 k-points) and 21 s (12 k-points, bands at 3 k-points, cell with vacuum) on 16 vCPUs (AMD EPYC).", "r²SCAN+rVV10+SOC single point with band energies (11 atoms, 15 k-points, bands at 11 k-points): 17 s on 16 vCPUs (AMD EPYC).", "Together these used 38 vCPU-minutes."]}}